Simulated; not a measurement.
{"formula": "Cs2LaUSe4", "space_group": "P2/m", "property": "effective masses", "method": {"name": "r²SCAN+rVV10 without spin–orbit coupling or phonons, as the bare bands' conductivity masses, averaged over each edge's carriers at 300 K", "program": "The DFT code and BoltzTraP2 26.3.1", "known_error": "We have no test on magnets or on f bands, whose masses depend strongly on the functional."}, "notes": ["A carrier's mass is the harmonic mean over directions.", "The distance to the next band is the least at one k-point, among the states within 0.1 eV of the edge.", "A density-of-states mass is that of one band with both spins which would hold as many carriers.", "The moments are held in their order, which a real crystal may have lost at 300 K. Another order, even of nearly the same energy, can halve or double a heavy mass.", "In reality an actinide's 5f bands are much changed by spin–orbit coupling and by correlation, which are left out, so the figures for any edge that is made of them are only a rough guide.", "Coordinates of k are in the reciprocal axes of the conventional cell.", "The remaining notes are on the crystal's structure and ground state.", "A partly filled 5f shell has several states in r²SCAN, and a calculation can end in one that is up to 0.1 eV per atom above the lowest, with another gap and another ranking of the magnetic orders.", "The ground state's moments on uranium are the spins alone, without the orbital moments that spin–orbit coupling brings. The real moments on uranium, and their order, may be quite different, or they may vanish.", "r²SCAN puts the filled 5f levels of uranium too high and the empty ones too low, so the real gap may be much wider than r²SCAN's.", "r²SCAN+rVV10 can choose the wrong magnetic order, or give one to a crystal that really has none."], "caution": "Some of these results are doubtful; see the notes after them.", "values": {"electron_mass_mₑ": 0.47, "electron_masses_by_direction_mₑ": {"at 6° from a": 0.39, "along b": 0.44, "at 6° from the normal to the ab plane": 0.63}, "electron_density_of_states_mass_mₑ": 0.46, "effective_density_of_conduction_states_at_300_K_per_cm3": 7.9e+18, "conduction_bottom_at": "zone-boundary point k = (0.5, 0.5, −0.5)", "distance_to_the_next_conduction_band_of_its_spin_eV": 0.03, "distance_to_the_conduction_bottom_of_the_other_spin_eV": 0.2, "hole_mass_mₑ": 2.9, "hole_masses_by_direction_mₑ": {"along a": 1.2, "along b": 5.0, "normal to the ab plane": 33}, "hole_density_of_states_mass_mₑ": 2.5, "effective_density_of_valence_states_at_300_K_per_cm3": 9.7e+19, "valence_top_at": "Γ", "distance_to_the_next_valence_band_of_its_spin_eV": 0.01, "distance_to_the_valence_top_of_the_other_spin_eV": 2.19}, "structure": {"cell": {"a": 7.63, "b": 4.402, "c": 8.701, "beta": 106.97}, "sites": [["Cs", "1a", 0, 0, 0], ["Cs", "1e", 0.5, 0.5, 0], ["La", "1f", 0, 0.5, 0.5], ["U", "1g", 0.5, 0, 0.5], ["Se", "2m", 0.2362, 0, 0.6926], ["Se", "2n", 0.2739, 0.5, 0.3087]], "relaxed_in": "r²SCAN+rVV10", "starting_structure": "a calculated one from the Alexandria database"}, "ground_state": {"method": "r²SCAN+rVV10", "program": "dft", "energy_above_hull_meV_per_atom": 2, "magnetic_order": "ferromagnetic", "kind_of_order_is_decided_in_this_method": false}, "notes_on_the_results": {"notes": ["The gap of these bands, 0.19 eV, is well under HSE06's, 0.92, so their edges may be other states than the real ones, or have other shapes.", "The remaining notes are on the crystal's structure and ground state.", "The magnetic order is undecided, since the states that were compared may fill their orbitals differently."]}, "run_times": {"this_property": ["r²SCAN+rVV10 single point with band energies, 7 runs (8 atoms, 320 k-points, spin-polarised): from 5.6 min to 9.9 min (both of those: bands at 320 k-points) on 16 vCPUs, summing to 57 min.", "BoltzTraP2, band interpolation and Boltzmann transport (8 atoms, 7 bands, 660 irreducible k-points): 25 s on 4 vCPUs (AMD EPYC).", "Together these used 15 vCPU-hours."]}}